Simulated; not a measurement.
{"formula": "NaMgGa(SO4)3", "space_group": "R3c", "property": "orbital make-up of the electronic states", "method": {"name": "r²SCAN, with Löwdin's projections of the states", "program": "our DFT code", "known_error": "In our tests on 61 crystals, our DFT code and VASP agreed within 0.05 eV on a centre and 1 point on a share nine times in ten, but another choice of orbitals often changes a share by 10 to 60% of itself, and typically moves a centre by 0.1 eV, or by 0.3 for an early metal's d and 0.7 for a metal's p."}, "notes": ["Our DFT code projects the states on free atoms' orbitals, made orthogonal by Löwdin's method, and our own script averages over energy, so counts and shares are approximate.", "A shell's centre is the mean energy of the middle 80% of its filled states, over all its element's atoms, and its marks are the means around their 10% and 90% points. Its count includes its share of the bonds, so a formally empty shell has one too.", "What a shell has below the lowest energy that is counted, as in the 2s bands of N, O and F, is left out, so its count can be short.", "Energies are from the valence-band top, and states are counted down to −12 eV, or −17 for Ga 4s. A shell may have gaps between its marks, so its centre is a mean and needn't be a level. Weight in a distant band can pull a mark far out, and the centre too.", "The shares of the highest filled and the lowest empty state are means over any states that are degenerate with them. Those within 0.3 eV can differ, since a flatter band nearby can outweigh that state.", "The rest of the states lies in shells that aren't named, such as most elements' outer s, or in no orbital, as between the atoms. At the lowest empty state it is so large that the named shells are a poor description. Most metals' empty p shells aren't projected on, so their neighbours' counts and shares take in part of that weight.", "The remaining notes are on the crystal's structure and ground state.", "The gap in r²SCAN is typically 20 to 30% too narrow, by our tests."], "structure": {"cell": {"a": 8.488, "c": 21.63}, "sites": [["Na", "6a", 0, 0, 0.0008], ["Mg", "6a", 0, 0, 0.1436], ["Ga", "6a", 0, 0, 0.3511], ["S", "18b", 0.0447, 0.3698, 0.4148], ["O", "18b", 0.0053, 0.199, 0.6932], ["O", "18b", 0.0325, 0.1882, 0.4131], ["O", "18b", 0.1487, 0.4565, 0.4723], ["O", "18b", 0.1499, 0.4719, 0.7515]], "relaxed_in": "r²SCAN", "starting_structure": "a calculated one from the Materials Project"}, "values": {"filled_shells": {"Ga 4s": {"electrons_per_atom": 0.5, "centre_eV": -8.84, "lower_mark_eV": -10.9, "upper_mark_eV": -3.4}, "Ga 4p": {"electrons_per_atom": 0.9, "centre_eV": -6.86, "lower_mark_eV": -9.8, "upper_mark_eV": -3.0}, "S 3p": {"electrons_per_atom": 1.2, "centre_eV": -6.39, "lower_mark_eV": -7.8, "upper_mark_eV": -3.5}, "O 2p": {"electrons_per_atom": 4.9, "centre_eV": -3.1, "lower_mark_eV": -7.4, "upper_mark_eV": -0.6}}, "shares_within_0.3_eV_of_the_valence_band_top_percent": {"O 2p": 99, "the rest": 1}, "shares_within_0.3_eV_of_the_conduction_band_bottom_percent": {"Ga 4s": 45, "S 3p": 9, "O 2p": 8, "the rest": 38}, "shares_of_the_highest_filled_state_percent": {"O 2p": 99, "the rest": 1}, "shares_of_the_lowest_empty_state_percent": {"Ga 4s": 45, "S 3p": 9, "O 2p": 6, "the rest": 40}}, "ground_state": {"method": "r²SCAN", "program": "our DFT code", "energy_above_hull_meV_per_atom": 2, "magnetic_order": "none"}, "run_times": {"this_property": ["Our DFT code, r²SCAN single point with density of states (36 atoms, 4×4×4 k-mesh, 8×8×8 k-mesh for the density of states): 2.1 min on 16 vCPUs (Intel Xeon)."]}}